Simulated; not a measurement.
{"formula": "CaSc2S3", "space_group": "P-3m1", "property": "surface energy and work function", "of": {"face": "(1 0 -1 2)", "termination": "ScS, with CaS at 0.10 Å beneath it as cut"}, "method": {"name": "r²SCAN on a slab", "program": "dft", "known_error": "In our r²SCAN tests, work functions were 0.2 eV too low on average and up to 0.7 (37 faces of 16 crystals), and five elements' mean surface energies within 21% of measurement; compounds' are untested."}, "notes": ["The surface stress is rough: in our test on one face of a metal, it went from 0.8 to 1.9 N/m with the mesh and the thickness.", "The cut breaks 9.3 Sc–S (2.58 to 2.68 Å) and 4.6 Ca–S (2.78 Å) bonds per nm², for the two new faces together.", "The slab is bare and stoichiometric. A learned potential (PET-OMat) chose its cut and starting positions, from which r²SCAN relaxed it. A reconstruction may have been missed, and no other thickness was tried."], "values": {"surface_energy_J_per_m2": 0.61, "work_function_eV": 2.28, "tensile_surface_stress_averaged_over_directions_N_per_m": 1.6, "outer_atoms_move_out_from_slab_middle_A": {"Sc": -0.25, "S": 0.09}}, "structure": {"cell": {"a": 3.786, "c": 9.287}, "sites": [["Ca", "1a", 0, 0, 0], ["Sc", "2d", "1/3", "2/3", 0.3515], ["S", "1b", 0, 0, 0.5], ["S", "2d", "1/3", "2/3", 0.8157]], "relaxed_in": "r²SCAN", "starting_structure": "a calculated one from the Open Quantum Materials Database", "slab": {"atoms": 30, "thickness_A": 13.4, "surface_cell": {"a": 3.79, "b": 11.37, "gamma": 90.0}}}, "ground_state": {"method": "r²SCAN", "program": "dft", "energy_above_hull_meV_per_atom": 26, "magnetic_order": "none"}, "run_times": {"this_property": ["The learned potential PET-OMat, first guess at the structure, which DFT may not use (6 atoms): 8 s on 4 vCPUs (Intel Xeon).", "The learned potential PET-OMat, screening and relaxations of candidate slabs, 3 runs (at most 112 atoms): from 28 s (1 face) to 2.4 min (14 faces) on 16 vCPUs (AMD EPYC), summing to 3.8 min.", "r²SCAN relaxation in a fixed cell, 4 runs (cell with vacuum): from 26 s (24 atoms, 60 k-points, 4 steps) to 2.2 min (60 atoms, 20 k-points, 6 steps) on 16 vCPUs, summing to 4.3 min.", "r²SCAN single point, 6 runs: from 13 s (12 atoms, 945 k-points) to 97 s (60 atoms, 48 k-points, cell with vacuum) on 16 vCPUs, summing to 5.0 min.", "r²SCAN single point, 2 runs (6 atoms): 98 s (1,875 k-points) and 1.7 min (1,890 k-points) on 4 vCPUs (Intel Xeon).", "Together these used 3.7 vCPU-hours.", "These runs were for 4 cuts of its faces together."]}}